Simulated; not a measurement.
{"formula": "TiOBr", "space_group": "Pmmn", "property": "relaxed structure and ground state", "method": {"name": "B3LYP", "program": "dft", "in_general": "The crystal is relaxed with density functional theory in a plane-wave PAW code, using B3LYP, a hybrid functional that was fitted to molecules, with a fifth of exact exchange, with spin. DFT starts from a learned potential's guess (PET-MAD or PET-OMat) where that lies near the starting structure, and from the starting structure too where the guess goes far. A few collinear magnetic orders are tried wherever a moment survives, and the relaxation keeps the starting symmetry unless such an order lowers it. All this is at 0 K, for perfectly ordered crystals, without zero-point energy, spin–orbit coupling, a Hubbard U or long-range dispersion forces. Here r²SCAN relaxes each crystal first and searches its magnetic orders. B3LYP then relaxes it again on a coarser k-mesh, and its energy is corrected to the usual mesh by the change that r²SCAN shows between the two. In HSE06, where we tested it, that leaves an error of about 2 meV per atom in an insulator, and up to 20 in a metal. Where both functionals give a crystal no moments and a gap of over 0.15 eV, and r²SCAN shows that the coarser mesh displaces its structure, that is corrected in the same way."}, "caution": "Some of these results are doubtful; see the notes after them.", "values": {"volume_Å3_per_atom": 29.56, "density_g_per_cm3": 2.69, "band_gap_eV": 2.44, "least_direct_gap_eV": 2.57, "magnetic_order": "antiferromagnetic", "net_spin_moment_μB_per_formula_unit": 0.0, "largest_atomic_spin_moment_μB": 0.69}, "structure": {"origin_choice": 2, "cell": {"a": 3.573, "b": 3.791, "c": 13.093}, "sites": [["Ti", "2a", 0.25, 0.25, 0.0722], ["O", "2b", 0.25, 0.75, 0.0322], ["Br", "2b", 0.25, 0.75, 0.7852]], "relaxed_in": "B3LYP", "starting_structure": "a measured one from the Crystallography Open Database", "before_relaxation": {"space_group": "Pmmn", "origin_choice": 2, "cell": {"a": 3.487, "b": 3.787, "c": 8.529}, "sites": [["Ti", "2a", 0.25, 0.25, 0.1108], ["O", "2b", 0.25, 0.75, 0.055], ["Br", "2b", 0.25, 0.75, 0.672]]}}, "measured": ["The calculation began from the structure of COD 1523160 (Zeitschrift für anorganische und allgemeine Chemie 387, 137, 1972)."], "notes_on_the_results": {"notes": ["Relaxed TiOBr: space group Pmmn, 6 atoms in the primitive cell, 29.56 Å³ per atom, 2.69 g/cm³", "Neighbours: Ti has 4 O (2 at 1.97 and 2 at 2.25 Å, the nearest two 149° apart) and 2 Br at 2.58 Å [TiO₄Br₂ octahedron, uneven bonds, angles 81 to 105°]. O has 4 Ti (2 at 1.97 and 2 at 2.25 Å, the nearest two 149° apart). Br has 2 Ti at 2.58 Å (87° apart). The shortest Ti–Ti distance is 3.22 Å.", "The strongest bonds, judged by their lengths, form layers, and the shortest contact between those is Br–Br at 7.91 Å.", "DFT ends in this structure from the starting structure. From a learned potential's guess it ends in another form, which isn't clearly lower. The other start was tried in r²SCAN alone.", "Formation energy: −2.534 eV per atom, from hcp Ti (space group P6_3/mmc), O₂ molecules and solid Br₂ (space group Cmce).", "Magnetism: undecided, since B3LYP can't rank its best parallel and opposed orders. The results here are for the one that is antiferromagnetic, with no net moment. Spins are opposed in half of the Ti–Ti pairs at 3.22 Å and in all at 3.57 Å. The spins form (100) layers 1.8 Å apart, two up and two down. The pairs that O bridges at over 140° are Ti–O–Ti at 3.79 Å (149°), all parallel. The moments within atomic spheres, whose radii are about 0.4 of each atom's shortest bond and so grow with it, are Ti ±0.69 μB. r²SCAN searched the magnetic orders from ten collinear starts, and its best with opposed spins was then relaxed in B3LYP, as were parallel spins. In B3LYP it lies 6.7 meV per Ti below them, give or take 12 on these k-meshes, which is too little to rank them. The order that can't be ranked against this one has a net moment. So that difference isn't given as the energy between orders. In r²SCAN itself, the best order with opposed spins lies 11.6 meV per Ti below parallel spins. The parallel state has little or no gap there.", "r²SCAN had relaxed the crystal to 19.40 Å³ per atom.", "Band gap (B3LYP): 2.44 eV, indirect. The least direct gap is 2.57 eV. That is in the zone of the magnetic cell, which is twice as large as the crystal's primitive cell and folds its bands. On this structure r²SCAN's gap is 0.34 eV, and its least direct gap is 0.44 eV."], "on_the_method": {"caveats": ["Its layers, chains or molecules are all but unbound in this functional, so its volume probably depends on where the relaxation stopped."]}}, "run_times": {"this_calculation": ["r²SCAN single point, 31 runs: from 4 s (6 atoms, 168 k-points, light settings) to 16 s (12 atoms, 96 k-points, spin-polarised, light settings) on 4 vCPUs, summing to 4.2 min.", "r²SCAN single point, 5 runs (spin-polarised): from 8 s (6 atoms, 528 k-points) to 14 s (24 atoms, 54 k-points, light settings) on 16 vCPUs (AMD EPYC), summing to 59 s.", "r²SCAN relaxation, 2 runs (6 atoms): 17 s (144 k-points, spin-polarised, 6 steps) and 21 s (336 k-points, 9 steps) on 4 vCPUs (AMD EPYC).", "r²SCAN relaxation, 10 runs: from 7 s (6 atoms, 294 k-points, spin-polarised, 5 steps) to 57 s (12 atoms, 360 k-points, spin-polarised, 6 steps) on 16 vCPUs, summing to 4.0 min.", "B3LYP single point, 3 runs (spin-polarised): from 20 s (12 atoms, 30 k-points) to 60 s (12 atoms, 54 k-points) on 16 vCPUs, summing to 2.1 min.", "PBEsol+U single point, 4 runs (spin-polarised): from 3 s (6 atoms, 24 k-points) to 4 s (12 atoms, 12 k-points) on 4 vCPUs (AMD EPYC), summing to 14 s.", "PBEsol+U search for the lowest filling of the orbitals, 2 runs (spin-polarised, light settings): 10 s (6 atoms, 24 k-points) and 24 s (12 atoms, 12 k-points) on 4 vCPUs (AMD EPYC).", "B3LYP single point, 2 runs (spin-polarised): 61 s (6 atoms, 108 k-points) and 2.4 min (12 atoms, 54 k-points) on 16 vCPUs (Intel Xeon).", "B3LYP relaxation, 4 runs (spin-polarised): from 24 s (6 atoms, 50 k-points, 2 steps) to 12 min (12 atoms, 54 k-points, 18 steps) on 16 vCPUs, summing to 18 min.", "r²SCAN single point with band energies, 2 runs (12 atoms, 112 k-points, spin-polarised): 12 s (bands at 40 k-points) and 21 s (bands at 125 k-points) on 16 vCPUs (AMD EPYC).", "B3LYP single point with band energies (12 atoms, 30 k-points, bands at 2 k-points, spin-polarised): 44 s on 16 vCPUs (Intel Xeon).", "Together these used 8.2 vCPU-hours."]}}